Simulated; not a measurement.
{"formula": "Cs2S2O8", "space_group": "P2_1/c", "property": "Seebeck coefficient against doping and temperature", "of": {"carriers": "holes"}, "method": {"name": "Boltzmann equation at a constant relaxation time, on r²SCAN's bands with spin–orbit coupling", "program": "The DFT code and BoltzTraP2 26.3.1", "known_error": "In our only tests with gaps over 1 eV in r²SCAN, on three oxides and TiCoSb, whose gaps reach 2.2 eV, it fell short of all 14 measured coefficients, typically by a third. Our checks add no k-points between the lines that a note describes, so a value can occasionally be off by several times what they show, above all where many bands cross near an edge, as in a supercell."}, "notes": ["Each mass is that of one parabolic band with as many holes and the same conductivity or Seebeck coefficient.", "The values without an axis are for grains of all orientations side by side. In so low a symmetry the axes are the conductivity's principal ones, which are found anew at each doping and temperature.", "While one sign of carrier conducts, the coefficient depends on how the relaxation time changes with energy, and not on its length. The second set of values has scattering in proportion to the density of states, which in doped crystals missed measurements by more, nearly always falling short, and sometimes had the wrong sign.", "Doping only moves the Fermi level in the static crystal's bands, which is crude at 10²¹ per cm³. Phonon drag and polarons are left out, and whether the crystal can be so doped or so heated isn't calculated.", "The remaining notes are on the crystal's structure and ground state.", "The gap in r²SCAN is typically 20 to 30% too narrow, by our tests."], "caution": "Some of these results are doubtful; see the notes after them.", "structure": {"cell": {"a": 6.466, "b": 8.428, "c": 9.923, "beta": 125.42}, "sites": [["Cs", "4e", 0.0871, 0.1232, 0.354], ["S", "4e", 0.4256, 0.6353, 0.6343], ["O", "4e", 0.2536, 0.5766, 0.6707], ["O", "4e", 0.3097, 0.1448, 0.7264], ["O", "4e", 0.3374, 0.7286, 0.025], ["O", "4e", 0.4117, 0.0184, 0.0231]], "relaxed_in": "r²SCAN", "starting_structure": "a calculated one from the Materials Project"}, "values": {"net_doping_per_cm3": [1e+18, 1e+19, 1e+20, 1e+21], "seebeck_coefficient_microvolt_per_K": {"300 K": [803, 605, 406, 203], "600 K": [863, 665, 467, 269], "900 K": [890, 692, 493, 295]}, "seebeck_coefficient_with_scattering_by_density_of_states_microvolt_per_K": {"300 K": [813, 614, 416, 215], "600 K": [877, 679, 480, 283], "900 K": [904, 705, 507, 308]}, "seebeck_coefficient_by_axis_microvolt_per_K": {"best conducting": {"300 K": [801, 603, 404, 204], "600 K": [865, 666, 468, 270], "900 K": [894, 696, 498, 300]}, "second": {"300 K": [807, 609, 409, 202], "600 K": [859, 661, 462, 265], "900 K": [880, 681, 483, 283]}, "third": {"300 K": [null, null, null, null], "600 K": [null, null, null, null], "900 K": [null, null, null, null]}}, "conductivity_over_relaxation_time_1e18_per_ohm_m_s": {"300 K": [0.00037, 0.0037, 0.037, 0.34], "600 K": [0.00024, 0.0024, 0.024, 0.23], "900 K": [0.0002, 0.002, 0.02, 0.2]}, "conductivity_over_relaxation_time_by_axis_1e18_per_ohm_m_s": {"best conducting": {"300 K": [0.00049, 0.0049, 0.049, 0.45], "600 K": [0.00032, 0.0032, 0.032, 0.31], "900 K": [0.00027, 0.0027, 0.027, 0.27]}, "second": {"300 K": [0.00035, 0.0035, 0.035, 0.32], "600 K": [0.00023, 0.0023, 0.023, 0.22], "900 K": [0.00018, 0.0018, 0.018, 0.18]}, "third": {"300 K": [null, null, null, null], "600 K": [null, null, null, null], "900 K": [null, null, null, null]}}, "fermi_level_below_the_valence_band_top_eV": {"300 K": [-0.21, -0.15, -0.09, -0.03], "600 K": [-0.45, -0.33, -0.21, -0.09], "900 K": [-0.7, -0.52, -0.34, -0.16]}, "conductivity_mass_in_electron_masses": {"300 K": [76, 76, 77, 83], "600 K": [120, 120, 120, 120], "900 K": [140, 140, 140, 140]}, "seebeck_mass_in_electron_masses": {"300 K": [11, 11, 11, 9.8], "600 K": [8.8, 8.8, 8.8, 8.6], "900 K": [7.2, 7.2, 7.2, 7.0]}, "highest_power_factor_over_relaxation_time_1e10_W_per_m_K2_s": {"300 K": 1.4, "600 K": 1.7, "900 K": 1.7}, "doping_at_that_power_factor_per_cm3": {"300 K": 1e+21, "600 K": 1e+21, "900 K": 1e+21}, "seebeck_coefficient_at_that_power_factor_microvolt_per_K": {"300 K": 203, "600 K": 269, "900 K": 295}, "gap_of_these_bands_eV": 4.58}, "ground_state": {"method": "r²SCAN", "program": "dft", "energy_above_hull_meV_per_atom": 66, "magnetic_order": "none"}, "notes_on_the_results": {"notes": ["The holes are so heavy that they may hop rather than move in bands, which the calculation assumes.", "The bands have a gap of 4.58 eV, against a gap of 4.58 eV without spin–orbit coupling.", "Within 0.3 eV of their top, the valence bands have maxima at Γ (one valley), at the zone-boundary point k = (0.5, 0, −0.5) (one valley, 0.01 eV lower), at Γ (one valley, 0.11 eV lower), at the zone-boundary point k = (0, 0.5, 0) (one valley, 0.12 eV lower) and further off at other points. Here k is in the reciprocal axes of the conventional cell. Valleys with a barrier of under 15 meV between them count as one. Where two bands cross, the interpolation can make the crossing look like a valley.", "The sums count the calculated bands' states within 1.2 eV of the band edges, with BoltzTraP2's limit on the Fermi function's argument (fd._FD_XMAX) set to 60. For the second set, our script finds the mean squared velocity at each energy in bins of 0.005 meV, on up to eight randomly shifted k-meshes.", "BoltzTraP2 interpolated the bands from 112 k-points that symmetry leaves distinct, and misses further points near the edges by about 2 meV. The crystal's lattice planes lie up to 8.4 Å apart, so each k-point near a band edge was put on a line of 12 across the zone, at right angles to those planes. As a check, the sums were repeated with lines of half as many, and with a Fourier series that is smoother from one line to the next, each time with other random shifts. That changes the given tables of Seebeck coefficients and conductivities by 3% or less, with a coefficient's size taken as at least 86 μV/K and at most 500. Any that it changes by over 5%, or doesn't give, is null, as is an axis's coefficient wherever its conductivity is. So is any mass or power factor that rests on one, or itself changes by over 10%, or whose best doping isn't settled.", "The highest power factor is sought among the dopings of 10¹⁷ to 10²¹ per cm³ that give the coefficient the carriers' own sign, and leave the Fermi level within 0.5 eV of the gap. At 300, 600 and 900 K it is still rising at one of those limits.", "The remaining notes are on the crystal's structure and ground state.", "Learned potentials relaxed some other structures of this formula and put them higher, and DFT didn't calculate them, so one may still be lower."]}, "run_times": {"this_property": ["r²SCAN+SOC single point with band energies, 2 runs (24 atoms, 24 k-points, bands at 32 k-points): 38 to 53 s each on 16 vCPUs (Intel Xeon).", "r²SCAN+SOC single point with band energies (24 atoms, 24 k-points, bands at 86 k-points): 59 s on 16 vCPUs (Intel Xeon).", "BoltzTraP2, band interpolation and Boltzmann transport, 3 runs (24 atoms, 12 bands): from 10 s (64 irreducible k-points) to 11 s (112 irreducible k-points) on 4 vCPUs (Intel Xeon), summing to 32 s.", "BoltzTraP2, band interpolation and search for valleys (24 atoms, 12 bands, 32 irreducible k-points): 1 s on 4 vCPUs (AMD EPYC).", "Together these used 42 vCPU-minutes."]}}